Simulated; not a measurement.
{"formula": "W2N", "space_group": "P6_3/mmc", "property": "pair of antisites", "of": {"defect": "N and W on each other's sites", "ends_as": "another defect, in which an exchanged atom lies far from the site that it was given", "charge": 0}, "method": {"name": "r²SCAN supercell, relaxed in a fixed cell", "program": "dft", "known_error": "It wasn't checked against measurement; in seven tests a larger cell changed it by up to 0.34 eV, and may change it by more where the two atoms aren't neighbours or leave their sites."}, "notes": ["Two nearby atoms of unlike elements, from among N and W, were exchanged in a supercell of 72 atoms that repeats every 9.9 Å, and all atoms were relaxed in the fixed cell.", "The values leave out spin–orbit coupling."], "caution": "Some of these results are doubtful; see the notes after them.", "structure": {"cell": {"a": 2.85, "c": 10.33}, "sites": [["W", "4f", "1/3", "2/3", 0.6118], ["N", "2c", "1/3", "2/3", 0.25]], "relaxed_in": "r²SCAN", "starting_structure": "a calculated one from the Alexandria database"}, "values": {"energy_to_exchange_two_nearby_atoms_eV": 9.78}, "ground_state": {"method": "r²SCAN", "program": "dft", "energy_above_hull_meV_per_atom": 72, "magnetic_order": "none"}, "notes_on_the_results": {"notes": ["The cheapest pair that stays exchanged is N–W (3.59 Å), whose exchange takes 9.78 eV.", "The exchanged N ends 1.2 Å from the site that it was given, so the energy is that of what the swap turns into, and not of a plain pair of antisites. The distances that shorten by 0.4 Å or more, to under 3.6 Å, are 2 W–W from 2.84 to 2.42 Å, 3 N–W from 2.84 to 1.99 Å, 1 W–W from 3.59 to 2.85 Å, 2 N–W from 2.85 to 2.15 Å, 2 W–W from 4.02 to 3.48 Å, 3 N–W from 4.02 to 3.43 Å and 1 more, which may include new bonds. Besides, 3 W and 1 N move by 0.6 to 1.2 Å.", "A learned potential (PET-OMat) gave DFT its first guess. It also pushed the atoms around this pair to look for other minima, and the lowest that it reached in that way went back in DFT. N–W (2.18 Å) doesn't count, since on relaxing one of the two atoms goes back to its own site. A further pair was relaxed only with that potential, which puts N–W (3.74 Å) higher, though it can misrank them. The relaxation kept any symmetry that the pair has, which may be all that stops its atoms from going back."]}, "run_times": {"this_property": ["The learned potential PET-OMat, relaxations of a supercell with an antisite pair, 2 runs (72 atoms): 19 s (1 defect position) and 37 s (2 defect positions) on 16 vCPUs.", "r²SCAN relaxation in a fixed cell, 4 runs (72 atoms, 3×3×3 k-mesh): from 47 s (5 steps) to 5.9 min (23 steps) on 16 vCPUs (AMD EPYC), summing to 11 min.", "r²SCAN single point, 7 runs (72 atoms): from 97 s (3×3×3 k-mesh, spin-polarised) to 4.4 min (6×6×6 k-mesh) on 16 vCPUs (AMD EPYC), summing to 16 min.", "r²SCAN single point, 2 runs (6 atoms): 5 s (324 k-points) and 10 s (2,592 k-points) on 4 vCPUs (AMD EPYC).", "Together these used 7.5 vCPU-hours.", "Its runs, timed or not, include those on the perfect crystal."]}}